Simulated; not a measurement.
{"formula": "CsCdInTe3", "space_group": "C2/c", "property": "the band gap in the modified Becke–Johnson potential, a semilocal stand-in for a hybrid", "method": {"name": "the mBJ potential, starting from the crystal as relaxed in r²SCAN+rVV10", "program": "VASP 6.6.1", "run_in": "mBJ", "in_general": "Tran and Blaha's potential (2009) is made for gaps. It is self-consistent on the ground state's structure and magnetic order, without spin–orbit coupling. In our tests against measured gaps, it erred by 0.2 eV without bias for 29 common s–p semiconductors, where r²SCAN was 0.55 too low. mBJ averaged 0.7 too low for wide-gap insulators, 0.4 for empty d shells and 1.3 for copper(I). Open d shells can be far off. VASP gives the potential and its levels, and our own scripts find the band edges.", "caveats": ["The authors of mBJ fitted its two parameters to the measured band gaps of 23 solids, and this crystal may have been among them."]}, "structure": {"cell": {"a": 12.591, "b": 12.591, "c": 24.51, "beta": 97.37}, "sites": [["Cs", "8f", 0.0814, 0.312, 0.0769], ["Cs", "8f", 0.1679, 0.0628, 0.4232], ["Cd", "4e", 0, 0.4394, 0.25], ["Cd", "4e", 0, 0.9353, 0.25], ["Cd", "8f", 0.2479, 0.3126, 0.75], ["In", "8f", 0.0321, 0.3127, 0.8785], ["In", "8f", 0.2181, 0.0626, 0.6218], ["Te", "8f", 0.0753, 0.1877, 0.5509], ["Te", "8f", 0.097, 0.0727, 0.1792], ["Te", "8f", 0.1179, 0.4482, 0.6791], ["Te", "8f", 0.1324, 0.3021, 0.3208], ["Te", "8f", 0.1532, 0.1771, 0.8209], ["Te", "8f", 0.1746, 0.4376, 0.9492]], "relaxed_in": "r²SCAN+rVV10", "starting_structure": "a measured one from the Crystallography Open Database"}, "values": {"band_gap_in_mBJ_in_eV": 2.03, "excess_of_the_least_direct_gap_over_the_band_gap_in_mBJ_in_eV": 0}, "notes_on_the_results": {"notes": ["Band gap in mBJ, by VASP, on the structure that r²SCAN+rVV10 gave: 2.03 eV, direct, at Γ.", "The potential's strength c, which follows from the cell's mean of |∇ρ|/ρ, is 1.24. Becke and Johnson's own potential has c = 1.", "Band gap in r²SCAN+rVV10 itself, by our DFT code in the ground state: 1.73 eV, direct, at Γ."]}, "run_times": {"this_calculation": ["VASP, mBJ ground state and band-edge search (48 atoms, 9 k-points): 92 min on 60 vCPUs (AMD EPYC)."]}}